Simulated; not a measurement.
{"fragment": "CH3", "formula": "CH3", "covered_by": "Cl*, 6 in the cell, or 3.9 a nm²", "face": "NbSi₂(10-12)", "about": "Part of a network of reactions for the thermal atomic layer deposition of NbSi2 on itself. The slab was cut from the crystal at rev-vdW-DF2's lattice (a = 4.810, c = 6.607 Å), and is 7.6 Å thick, with its lowest 52% of atoms held and Si outermost. In rev-vdW-DF2 it had the lowest surface energy, by only 1 to 3%, of 24 endings of 6 low-index faces that aren't polar, each in its smallest cell, at chemical potentials midway between those of the film's equilibria with its two neighbouring solids. In rev-vdW-DF2's tests of this slab with Cl, CO and an adatom, a finer k-mesh than the energies' moved an energy of adsorption by up to 0.006 eV (0.5%), a wider cell (where the site was the same) by 0.01 eV (1.0%), and more held layers by 0.03 eV (2.5%), where the percentages are of those energies' mean size.", "method": "Plane-wave PAW DFT in our DFT code. rev-vdW-DF2 made the structures and vibrations, from starts that learned potentials proposed, and r²SCAN+rVV10, optB88-vdW and RPBE are single points on those structures. optB88-vdW is close kin to rev-vdW-DF2, so their agreement shows little. RPBE has no dispersion, so it binds large fragments too weakly, to the slab and to each other. A star marks what is adsorbed. Energies are electronic, with no zero-point energy unless they say so. PET-MAD ran with D3 dispersion. The slab is Nb27Si60, with its lowest 45 atoms held, in a cell of 1.53 nm² by 22.5 Å, with a dipole correction. Its k-mesh is 2×2 shifted for structures and 3×3 shifted for energies, which are extrapolated from a Gaussian smearing of 0.2 eV. Each energy had a search for lower electronic states. rev-vdW-DF2's also tested for a magnet, and the other methods have spin only where it found one. In a bond or a structure the slab's atoms are marked (s) and the layer's (l), and z is from the slab's highest atom under the layer alone. Atoms count as bonded within 1.22 times the sum of their covalent radii plus 0.1 Å, and hollows of different stacking aren't told apart. Wavenumbers are with the slab held still, so by the reduced mass the stretch of a bond to one of its atoms is too low, by up to about half where that atom is much the lighter. The layer is held still too, so the stretch of a heavy atom's bond to one of its light atoms can be several times too low. The layer's copies are spectators, and whatever the equation names is added to them. Every structure has that same count, which stay whole on the slab but are arranged anew, and its energy is taken against the layer alone, as its own search arranged it, which needn't be the lowest way. What is added can squeeze the spectators into the rest of a small cell, which can cost more than on a wide face at this coverage. Only a metal atom that is added, bare or in a complex, may bond to spectators, and not if one of its ligands is their like. Any other bond to one counts as another species, and so as another step. Whether such a layer would form, or last at a process's temperature, isn't tested here.", "the_layer_alone_in_rev-vdW-DF2": {"copies_by_their_bonds": {"Cl to 1 Nb and 1 Si": 6}}, "known_errors": ["Against 9 binding energies of H, O and small molecules on Ru, Rh and Ir, derived from measurements, the mean absolute error was 0.33 eV (29% of the mean size) in rev-vdW-DF2, 0.49 (43%) in r²SCAN+rVV10, 0.33 (29%) in optB88-vdW and 0.29 (25%) in RPBE. In rev-vdW-DF2, all of them were too strong. RPBE's error is mostly that of NH₃ and two alkanes, which it binds too weakly or not at all. In rev-vdW-DF2, 7 differences between them of over 0.2 eV (0.61 on average) were 25% off, and 100% had the right sign. So rev-vdW-DF2 missed our pass mark (0.2 eV and 25%, with differences under 50% off and 85% right in sign). Trends between faces are barely tested. No measured case had a halogen, a precursor or a large ligand, or was on Mo or a compound.", "That check is of clean faces. Among spectators only two values were checked, water's binding among O on Ru and CO's barrier to burning among O on Rh (with 0.44 of a layer, against the measured 0.5), and the mean absolute error was 0.18 eV (20% of the mean size) in rev-vdW-DF2, 0.33 (37%) in r²SCAN+rVV10, 0.18 (21%) in optB88-vdW and 0.27 (30%) in RPBE. These are too few for a pass.", "A lower arrangement may exist. A fragment that is no step's reactant has seldom had such a start.", "Of 161 random states and tops on covered faces, a search twice as long from another seed found one lower by over 0.1 eV for 29 (18%), by 1.12 eV at most, and only a higher one for 25. It found one for 1 of the 2 that had none.", "In 14 random cases with no spin in the narrower cells, VASP's r²SCAN+rVV10 gave the saddles' heights over their two ends within 0.008 eV of this program's on average (1.0% of their mean size), and 0.04 eV at worst."], "search": "The learned potential PET-MAD relaxed 62 starts, and then 32 changes to the lowest. Some were set aside, as it bonded to a spectator (6 starts); a spectator rose out of contact with the slab (1 start). Another learned potential relaxed the lowest again. DFT relaxed 2 of the proposed structures.", "reaction": "CH3(g) → CH3*", "its_energy_eV": {"covered": {"rev-vdW-DF2": -2.53, "r²SCAN+rVV10": -2.43, "optB88-vdW": -2.53, "RPBE": -2.14, "range": "0.39 eV, 16% of their mean size (0.10 eV without RPBE)", "signs": "agree"}, "clean": {"rev-vdW-DF2": -2.55, "r²SCAN+rVV10": -2.52, "optB88-vdW": -2.48, "RPBE": -2.03}}, "rise_from_the_clean_face_eV": {"rev-vdW-DF2": 0.03, "r²SCAN+rVV10": 0.09, "optB88-vdW": -0.04, "RPBE": -0.11, "range": "0.20 eV, of values near zero (0.13 eV without RPBE)", "signs": "differ"}, "in_rev-vdW-DF2": {"bonded": "C to 1 Si", "bonded_on_the_clean_face": "C to 1 Nb and 1 Si; H to 1 Nb", "bonds_to_the_slab_Å": {"C1–Si(s)": [1.91]}, "own_bonds_Å": {"C1–H2": 1.1, "C1–H3": 1.1, "C1–H4": 1.1}, "bader_charge_e": -0.62, "bader_charges_e": {"C1": -0.69, "H2": 0.02, "H3": 0.02, "H4": 0.03}, "work_function_eV": {"the_layer_alone": 4.69, "with_it": 4.63}, "to_the_nearest_spectators_Å": ["C1–Cl(l) 3.69", "H2–Cl(l) 3.76", "H2–Cl(l) 3.78"], "structure_Å": "C1 0.00 0.00 2.06; H2 0.79 -0.74 2.23; H3 0.29 0.95 2.53; H4 -0.93 -0.35 2.54; Si(s) -0.30 0.27 0.20; Cl(l) -3.27 1.66 1.62; Cl(l) 1.22 -4.34 1.21; Cl(l) 4.44 -0.76 1.21"}, "run_times": ["a search for a fragment's layers with the learned potential PET-MAD (107 atoms): 3,596 s on 16 vCPUs (AMD EPYC).", "anneals by molecular dynamics, and relaxations with a learned potential, and not DFT (93 atoms): 113 s on one shared H100.", "relaxations with a learned potential, and not DFT, 2 runs (93 to 97 atoms): 1 to 2 s each on one shared H100.", "rev-vdW-DF2 relaxation of a slab in our DFT code, 7 runs (93 to 97 atoms): 51 to 221 s each on 16 vCPUs (AMD EPYC, Intel Xeon).", "rev-vdW-DF2 single point on a slab in our DFT code, with a search for lower electronic states, 3 runs (93 to 97 atoms): 20 to 423 s each on 16 vCPUs (AMD EPYC, Intel Xeon).", "a search for a fragment's poses with the learned potential PET-MAD (91 atoms): 229 s on 16 vCPUs (Intel Xeon).", "a search for a fragment's poses among spectators with the learned potential PET-MAD (97 atoms): 231 s on 16 vCPUs (AMD EPYC).", "r²SCAN+rVV10 single point on a slab in our DFT code, with a search for lower electronic states, 2 runs (93 to 97 atoms): 144 to 436 s each on 16 vCPUs (AMD EPYC, Intel Xeon).", "optB88-vdW single point on a slab in our DFT code, with a search for lower electronic states, 2 runs (93 to 97 atoms): 76 to 103 s each on 16 vCPUs (AMD EPYC, Intel Xeon).", "RPBE single point on a slab in our DFT code, with a search for lower electronic states, 2 runs (93 to 97 atoms): 43 to 48 s each on 16 vCPUs (AMD EPYC).", "rev-vdW-DF2 force constants of an adsorbate by finite differences in our DFT code (97 atoms): 383 s on 16 vCPUs (AMD EPYC)."]}